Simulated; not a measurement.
{"formula": "Mo2C", "space_group": "Pbcn", "property": "relaxed structure and ground state", "method": {"name": "revPBE+D3", "program": "dft", "in_general": "The crystal is relaxed with density functional theory in a plane-wave PAW code, using revPBE+D3, with spin. That is revPBE, a GGA functional, with the D3(BJ) correction for dispersion forces. DFT starts from a learned potential's guess (PET-MAD or PET-OMat) where that lies near the starting structure, and from the starting structure too where the guess goes far. A few collinear magnetic orders are tried wherever a moment survives, and the relaxation keeps the starting symmetry unless such an order lowers it. All this is at 0 K, for perfectly ordered crystals, without zero-point energy, spin–orbit coupling or a Hubbard U."}, "values": {"volume_Å3_per_atom": 12.05, "density_g_per_cm3": 9.36, "formation_energy_eV_per_atom": -0.151, "band_gap_eV": 0.0, "magnetic_order": "none"}, "structure": {"cell": {"a": 4.686, "b": 5.984, "c": 5.158}, "sites": [["Mo", "8d", 0.2438, 0.1218, 0.0796], ["C", "4c", 0, 0.3776, 0.25]], "relaxed_in": "revPBE+D3", "starting_structure": "a calculated one from the Materials Project", "before_relaxation": {"space_group": "Pbcn", "cell": {"a": 4.729, "b": 6.053, "c": 5.21}, "sites": [["Mo", "8d", 0.2455, 0.122, 0.0795], ["C", "4c", 0, 0.3775, 0.25]]}}, "notes_on_the_results": {"notes": ["Relaxed Mo₂C: space group Pbcn, 12 atoms in the primitive cell, 12.05 Å³ per atom, 9.36 g/cm³", "Neighbours: Mo has 3 C (1 at 2.08, 1 at 2.09 and 1 at 2.10 Å) and 12 Mo at 2.83 to 3.00 Å. C has 6 Mo (2 at 2.08, 2 at 2.09 and 2 at 2.10 Å) [CMo₆ octahedron].", "Formation energy: −0.151 eV per atom, from bcc Mo (space group Im-3m) and graphite (space group P6_3/mmc).", "Magnetism: no moments. No lower state came from starting with parallel spins.", "Band gap (revPBE+D3): none, so it is a metal. The density of states at the Fermi level, averaged over about 0.1 eV, is 0.53 per eV per atom."]}, "run_times": {"this_calculation": ["revPBE+D3 single point, 5 runs (12 atoms): from 7 s (240 k-points, light settings) to 14 s (588 k-points) on 4 vCPUs (AMD EPYC), summing to 50 s.", "revPBE+D3 relaxation, 2 runs (12 atoms): 6 s (252 k-points, 7 steps) and 10 s (588 k-points, 4 steps) on 16 vCPUs.", "revPBE+D3 single point with band energies (12 atoms, 300 k-points, bands at 270 k-points): 7 s on 16 vCPUs (AMD EPYC).", "s-dftd3, D3 dispersion energies at several volumes (12 atoms): 1 s on 4 vCPUs (Intel Xeon).", "Together these used 9.5 vCPU-minutes."]}}